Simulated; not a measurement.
{"formula": "CaSn2P2", "space_group": "P6_3/mmc", "property": "Bader charges", "method": {"name": "r²SCAN+rVV10, with Bader's analysis of the density", "program": "our DFT code", "known_error": "In our tests on over 100 crystals, our DFT code's and VASP's mean charges of an element differed by 0.01 e in the median, and by about 0.3 e at most, in perchlorates, where our DFT code's match a calculation with all the electrons."}, "notes": ["A Bader charge is not an oxidation state: in a salt it's usually smaller, and in an alloy it also counts how the atoms share the space.", "Our own script averages the atoms' charges, and gives any maximum of the density on a bond between two like atoms of a non-metal or metalloid to those atoms.", "The values leave out spin–orbit coupling."], "caution": "The crystal's structure or ground state is in some doubt; see the notes after the results.", "values": {"mean_charges_e": {"Ca": 1.42, "Sn": 0.67, "P": -1.38}, "mean_basin_volumes_Å3": {"Ca": 13.7, "Sn": 35.5, "P": 29.1}}, "structure": {"cell": {"a": 3.918, "c": 21.569}, "sites": [["Ca", "2a", 0, 0, 0], ["Sn", "4f", "1/3", "2/3", 0.1502], ["P", "4f", "1/3", "2/3", 0.5846]], "relaxed_in": "r²SCAN+rVV10", "starting_structure": "a calculated one, made by putting other elements into a structure from the Materials Project or the Crystallography Open Database and relaxing it with the learned potential PET-OMat"}, "ground_state": {"method": "r²SCAN+rVV10", "program": "our DFT code", "energy_above_hull_meV_per_atom": 58, "magnetic_order": "none"}, "notes_on_the_results": {"notes": ["The remaining notes are on the crystal's structure and ground state.", "The crystal lies 58 meV per atom above another structure of this formula, one from Alexandria in space group R-3m.", "At its size, the gap in r²SCAN+rVV10 is typically 20 to 40% too narrow, by our tests, and can be under half the real one."]}, "run_times": {"this_property": ["Our DFT code, r²SCAN+rVV10 single point with Bader charges (10 atoms, 200 k-points): 18 s on 4 vCPUs (AMD EPYC)."]}}